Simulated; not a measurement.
{"formula": "InAl7N8", "space_group": "Cm", "property": "a dopant's or impurity's charge states, levels and formation energy", "of": {"defect": "Er on Al's site", "site": ["Al", "2a", 0.0872, 0, 0.6678]}, "series": ["Guests on Al's site in InAl7N8 (Cm)", "Er on Al's site in different crystals"], "results": {"r²SCAN": {"method": {"name": "r²SCAN supercell at one k-point, searched from several starting structures in PBEsol, corrected for its size, and set against HSE06's band edges, with the energies of the states that are stable or nearly so from a larger supercell of 128 atoms, with the 4f electrons of Er held in the core, as many as Er³⁺ has", "program": "VASP 6.6.1 for the supercells and the alignment of the band edges, and our DFT code for the host's permittivities, gap in HSE06 and competing phases, with our own scripts for the search, the relaxations and the size correction", "known_error": "As it's run here, against 16 measured levels of s and p elements on a site (12 in Si or Ge), this method was 0.09 eV off on average, or 7% of the gap (34% at worst), where guessing mid-gap is 31% off. That passed our mark. It gave no value for 2 more. The tests of the method as it's run here weren't blind: the calculation, and our rules for which values count, were refined after results on those cases had been seen, though nothing was fitted to them. Any level at which the 4f shell of Er gains or loses an electron is missing, and so is any charge that needs one. Localised holes have come out as much as 0.8 eV too deep, which for Zn in Ga₂O₃ was 108% of the measured depth. Formation energies were checked only for 8 interstitial 3d metals in Si, and were 0.43 eV (16%) from measured ones on average, and mostly too low.", "formation_energies": "They are VASP's, all raised by 0.22 eV, which is our DFT code's difference from it on single points at a charge of 0, each with its own elements. That is because VASP's PAW files here are lighter."}, "values": {"host_band_gap_in_HSE06_eV": 4.53, "stable_charges": [1, 0], "further_charges_may_be_stable": true, "transition_levels": [{"charges": "+1/0", "rests_on": "the carrier's orbital in the distorted cell without it, which avoids self-interaction", "above_valence_band_eV": 0.24, "below_conduction_band_eV": 4.29}], "formation_energy_with_fermi_level_at_valence_band_top_eV": {"+1": 0.51, "0": 0.75, "-1": 6.07}, "formation_energy_with_fermi_level_in_mid_gap_eV": null, "growth_for_these_energies": {"chemical_potentials_from_elements_at_0_K_eV": {"Er": 0.0, "Al": 0.0}}, "unpaired_electrons_outside_4f_shells": {"+1": 1, "0": 0}}, "bader_charges": {"method": "Bader's partition of r²SCAN's density in our DFT code, on VASP's structures and spins, in units of e. They are usually much smaller than formal charges.", "by_the_cell's_charge": {"0": {"guest": 1.9, "atom_that_it_replaces": 2.49, "nearest_neighbours": [{"element": "N", "count": 4, "mean_charge": -2.29, "in_the_perfect_crystal": -2.44}]}}}, "second_code": {"method": "Our DFT code repeated the stable states in r²SCAN as single points on VASP's structures and spins, with its own PAW files and its own energies of the elements. It then searched each for a lower electronic state, with the spin free and the atoms held. The structures, the band edges, any change in a larger supercell and any hydrogen-like estimate are taken from the first calculation, so those aren't checked. For a localised carrier only the closed shell at its structure was repeated, since its energy is taken from that.", "levels_above_valence_band": {"(+1/0)": {"VASP_eV": 0.24, "dft_eV": 0.23, "difference_as_percent_of_the_gap": 0.0}}, "search_by_charge": {"0": "It found no state more than 0.05 eV lower."}}}, "HSE06": {"method": {"name": "HSE06 supercell at one k-point, with the atoms relaxed from where r²SCAN left them after a search in PBEsol, and corrected for its size, with r²SCAN's changes of energy in a larger supercell of 128 atoms, with the 4f electrons of Er held in the core, as many as Er³⁺ has", "program": "Our DFT code, after the semilocal runs in VASP 6.6.1, with our own scripts for the search, the relaxations and the size correction", "known_error": "As it's run here, against 18 measured levels of s and p elements on a site (13 in Si or Ge), this method was 0.08 eV off on average, or 9% of the gap (36% at worst), and mostly too high, where guessing mid-gap is 32% off. That passed our mark. The tests of the method as it's run here weren't blind: the calculation, and our rules for which values count, were refined after results on those cases had been seen, though nothing was fitted to them. Any level at which the 4f shell of Er gains or loses an electron is missing, and so is any charge that needs one. It usually binds a localised hole less deeply than the study in r²SCAN does."}, "values": {"host_band_gap_eV": 4.54, "stable_charges": [0], "further_charges_may_be_stable": true, "transition_levels": []}}, "DD-RSH-CAM": {"method": {"name": "DD-RSH-CAM supercell at one k-point, with the atoms relaxed from where r²SCAN left them after a search in PBEsol, and corrected for its size, with r²SCAN's changes of energy in a larger supercell of 128 atoms, with the 4f electrons of Er held in the core, as many as Er³⁺ has", "program": "Our DFT code, after the semilocal runs in VASP 6.6.1, with our own scripts for the search, the relaxations and the size correction", "known_error": "As it's run here, against 16 measured levels of s and p elements on a site (13 in Si or Ge), this method was 0.10 eV off on average, or 10% of the gap (42% at worst), and mostly too high, where guessing mid-gap is 31% off. That passed our mark. It gave no value for 2 more. The tests of the method as it's run here weren't blind: the calculation, and our rules for which values count, were refined after results on those cases had been seen, though nothing was fitted to them. Any level at which the 4f shell of Er gains or loses an electron is missing, and so is any charge that needs one. Localised holes have come out over 1 eV too deep, which for Li in MgO is over 150% of the measured depth."}, "values": {"host_band_gap_eV": 5.22, "stable_charges": [1, 0], "further_charges_may_be_stable": true, "transition_levels": [{"charges": "+1/0", "above_valence_band_eV": 0.49, "below_conduction_band_eV": 4.72}], "capture_of_a_carrier": {"charge_before": 1, "captures": "electron", "zero_phonon_line_eV": 4.72, "relaxation_energy_eV": 0.66, "mean_phonon_energy_meV": 66, "huang_rhys_factor": 10.1, "classical_barrier_to_nonradiative_capture_eV": 6.23, "emission_peak_if_radiative_eV": 4.06, "emission_width_at_300_K_eV": 0.53}}}}, "agreement": "The functionals r²SCAN, HSE06 and DD-RSH-CAM disagree on whether this defect can turn positive (a donor level): in r²SCAN and DD-RSH-CAM it is stable at a charge of +1 and 0; in HSE06 at 0. A level counts here however deep it is, and needn't dope the crystal. Further charges may be stable in each. The one level that can be compared is (+1/0): r²SCAN and DD-RSH-CAM put it 5% and 9% of the way up their gaps, and differ by 4% of the gap. These results aren't independent: the hybrids start from r²SCAN's structures and spins, or from each other's, and try no other charge, and r²SCAN takes HSE06's band edges.", "explaining_quantities": {"about": "These are for the first supercell, and the charges that came out stable, except those whose energy is only an estimate. Each functional relaxes from the last one's structure, and stops once it's predicted to gain under 8 meV more (16 in r²SCAN, after its first step), so distances may be a few hundredths of an Å off its own minimum, or still the last one's. One k-point can split bonds that should be equal, by as much as 6% for a soft centre in a narrow gap, and so a splitting of that size doesn't show a real distortion. A guest's move off its site may be false too. Orbitals are Kohn–Sham ones at the supercell's one k-point, which misses the band edges, and count from that functional's own valence-band top with no correction for the cell's charge, so they aren't transition levels. The nearest atoms needn't all be bonded.", "host_band_edges_on_r²SCAN's_structure_with_the_mean_potentials_aligned": {"r²SCAN": {"valence_band_top_eV": 0.0, "conduction_band_bottom_eV": 3.81}, "HSE06": {"valence_band_top_eV": -0.63, "conduction_band_bottom_eV": 3.9}}, "host_static_permittivity_in_r²SCAN_principal_values": [8.3, 8.3, 9.5], "r²SCAN": {"moments_and_shares": "within VASP's atomic spheres", "nearest_atoms_of_the_replaced_atom_Å": {"N": [1.89, 1.92, 1.92, 1.92]}, "by_charge": {"+1": {"nearest_atoms_Å": {"N": [2.15, 2.15, 2.2, 2.21]}, "guest_off_its_site_Å": 0.08, "largest_move_of_a_host_atom_Å": 0.38, "percent_of_the_trapped_carrier_on_the_guest": 13}, "0": {"no_atom_moved_in_this_functional": true, "nearest_atoms_Å": {"N": [2.14, 2.16, 2.17, 2.19]}, "guest_off_its_site_Å": 0.04, "largest_move_of_a_host_atom_Å": 0.27, "the_cell's_moment_μB": 0, "highest_filled_orbital": {"eV": -0.13, "percent_on_the_guest": 1}, "lowest_empty_orbital": {"eV": 4.68, "percent_on_the_guest": 2}}}}, "HSE06": {"moments_and_shares": "Hirshfeld's and Voronoi's, in our DFT code", "nearest_atoms_of_the_replaced_atom_Å": {"N": [1.89, 1.92, 1.92, 1.92]}, "by_charge": {"0": {"is_settled": false, "nearest_atoms_Å": {"N": [2.16, 2.18, 2.18, 2.21]}, "guest_off_its_site_Å": 0.04, "largest_move_of_a_host_atom_Å": 0.28, "the_cell's_moment_μB": 0, "highest_filled_orbital": {"eV": -0.16, "percent_on_the_guest": 1}, "lowest_empty_orbital": {"eV": 5.45, "percent_on_the_guest": 2}}}}, "DD-RSH-CAM": {"moments_and_shares": "Hirshfeld's and Voronoi's, in our DFT code", "nearest_atoms_of_the_replaced_atom_Å": {"N": [1.89, 1.92, 1.92, 1.92]}, "by_charge": {"+1": {"nearest_atoms_Å": {"N": [2.16, 2.17, 2.22, 2.25]}, "guest_off_its_site_Å": 0.09, "largest_move_of_a_host_atom_Å": 0.41, "the_cell's_moment_μB": 1, "moment_on_the_guest_μB": 0.04, "highest_filled_orbital": {"eV": -0.19, "percent_on_the_guest": 0}, "lowest_empty_orbital": {"eV": 1.87, "percent_on_the_guest": 5}}, "0": {"nearest_atoms_Å": {"N": [2.16, 2.19, 2.19, 2.22]}, "guest_off_its_site_Å": 0.05, "largest_move_of_a_host_atom_Å": 0.29, "the_cell's_moment_μB": 0, "highest_filled_orbital": {"eV": -0.17, "percent_on_the_guest": 1}, "lowest_empty_orbital": {"eV": 6.21, "percent_on_the_guest": 2}}}}}, "structure": {"host": {"relaxed_in": "r²SCAN", "relaxed_by": "our DFT code", "cell": {"a": 10.17, "b": 6.315, "c": 7.464, "beta": 132.77}, "sites": [["In", "2a", 0, 0, 0], ["Al", "2a", 0.0872, 0, 0.6678], ["Al", "2a", 0.5008, 0, 0.0076], ["Al", "2a", 0.5767, 0, 0.6676], ["Al", "4b", 0.2497, 0.2528, 0.5039], ["Al", "4b", 0.3373, 0.2498, 0.1753], ["N", "2a", 0.2086, 0, 0.0022], ["N", "2a", 0.277, 0, 0.6695], ["N", "2a", 0.6919, 0, 0.0059], ["N", "2a", 0.7506, 0, 0.6437], ["N", "4b", 0.0273, 0.2674, 0.1858], ["N", "4b", 0.439, 0.2528, 0.5054]], "starting_structure": "an ordered model of a disordered alloy, made by putting other elements into a structure from the Materials Project or the Crystallography Open Database and relaxing it with the learned potential PET-OMat"}, "defect_in_r²SCAN": {"supercell_vectors_Å": [[-5.07, 6.315, 5.478], [5.07, 6.315, -5.478], [-5.1, 6.315, -5.481]], "the_16_nearest_atoms_from_the_guest_by_charge_Å": {"+1": [["N", -0.7, -1.75, -1.04], ["N", -0.7, 1.75, -1.04], ["N", 2.2, 0.0, 0.0], ["N", -0.52, 0.0, 2.15], ["N", -3.17, 0.0, -0.19], ["Al", -2.57, -1.62, -0.98], ["Al", -2.57, 1.62, -0.98], ["In", -2.64, 0.0, 1.8], ["Al", 2.61, 1.61, -0.94], ["Al", 2.61, -1.61, -0.94], ["Al", -0.04, -3.21, -0.05], ["Al", -0.04, 3.21, -0.05], ["Al", 0.02, -1.62, -2.77], ["Al", 0.02, 1.62, -2.77], ["Al", 2.64, 0.0, 1.85], ["Al", 0.03, 1.65, 2.86]], "0": [["N", -0.5, 0.0, 2.08], ["N", -0.75, -1.77, -0.99], ["N", -0.76, 1.77, -0.99], ["N", 2.19, 0.0, 0.06], ["Al", 2.58, 1.61, -0.87], ["Al", -0.03, -1.63, -2.71], ["Al", 2.58, -1.62, -0.88], ["Al", -0.03, 1.63, -2.71], ["In", -2.59, 0.0, 1.87], ["Al", -2.62, -1.61, -0.9], ["Al", -2.62, 1.61, -0.9], ["Al", -0.09, 3.21, 0.01], ["Al", -0.09, -3.21, 0.01], ["Al", 2.59, 0.0, 1.93], ["N", -3.23, 0.0, -0.13], ["Al", -0.01, 1.59, 2.87]]}}}, "notes": {"on all the methods": ["Charges from +1 to −2 were calculated, in a supercell of 64 atoms whose images lie 9.8 Å apart. There, at one mean-value k-point, away from Γ, VASP relaxed 90 defect structures with PBEsol, and then, with r²SCAN, the best at each charge that the defect held. A relaxation stops, often at its first step in the second functional, once it is predicted to gain under 4 meV more in the first or 8 meV in the second (16 after its first step), and that gain is counted. One that runs out of steps may have up to 50 meV left. The size correction (after Kumagai and Oba) uses a static permittivity of 8.3 to 9.5 by axis. Of the structures in PBEsol, 4 began from random distortions on the reported site, at a charge of 0. Where PBEsol left other forms near the best there, the lowest few were relaxed in r²SCAN too. That stage found no clearly lower state that is counted. Each of three sites of Al had its own search through the charges. The numbers here are for the site Al1, on which the defect costs least in r²SCAN, to within 0.1 eV, in mid-gap. Of the five sites that Al has, only three were calculated.", "The levels on the other sites are only for information, and are from r²SCAN's energies in the first supercell, counted from HSE06's valence-band top. On Al5 it costs 0.07 eV more in mid-gap, and has (+1/0) at 0.24 eV. On Al4 it costs 0.40 eV more in mid-gap, and has (+1/0) at 0.30 eV.", "An electron that might trap itself beside it wasn't sought.", "Only the nearest neighbours are listed, so longer bonds may be left out.", "An element's sites are numbered in the order in which the structure lists them.", "Every value leaves out spin–orbit coupling, which in r²SCAN hardly changes the host's gap.", "The host was relaxed with its symmetry kept. On a coarser k-mesh that both codes took, VASP's gap with the supercell's PAW files differs from our DFT code's in HSE06 by −0.011 eV (−0.2%), and in DD-RSH-CAM by −0.041 eV (−0.8%). The conduction-band bottom is set by our DFT code's gap, so depths below it from VASP's cells would change by as much against VASP's own.", "DD-RSH-CAM's share of exact exchange comes from the electronic permittivity in r²SCAN, and wasn't made self-consistent. Fitted to the screening in the random-phase approximation on r²SCAN's bands, its inverse range is 1.43 Å⁻¹.", "The search can still miss a lower structure. In 91 settled defects of a random sample, twelve further random starting structures at each charge that they held lowered the least energy at some Fermi level by over 0.1 eV in 11, in r²SCAN's first supercell. The median of those falls was 0.4 eV (17% of the gap), and the largest 1.9 eV. Counting unstable charges too, 27 of 424 states fell by over 0.1 eV. This record's values include no such further random structures.", "To scale any error here, 0.1 eV is 2.2% of this crystal's gap in HSE06. The tests and other runs of ours that the methods' notes cite mostly used earlier builds of the programs."], "on r²SCAN": ["Aligned by the mean electrostatic potential, HSE06's valence-band top lies 0.63 eV below r²SCAN's, and its conduction-band bottom 0.09 eV above r²SCAN's, whose gap is 3.81 eV with the supercell's settings. Unless it is said below, a deep level stays put while those edges move, so its depth changes by that edge's shift.", "With r²SCAN, VASP also relaxed the states that are stable or nearly so in a larger supercell, of 128 atoms whose images lie 12.0 Å apart, and corrected them likewise. That changed their energies by +0.03 eV at +1 with the hole trapped and +0.05 eV at 0. The results include those changes, while the structures and the relaxation that follows a capture are the first cell's. Any other charge takes the change of the nearest one that was repeated without a trapped carrier. Counting from the valence-band top, the first cell alone gave (+1/0) at 0.22 eV.", "At the level (+1/0) the hole is localised on a single N (one with 2 Al, 1 Er and 1 In neighbours). Its energy is taken from the orbital that it empties, in the distorted cell with that orbital filled, since r²SCAN would spread it out, and moves with the valence-band top from r²SCAN to HSE06.", "At a charge of 0, it has 4 N at 2.14 to 2.19 Å, where Al had 4 N at 1.89 to 1.92 Å. At a charge of +1 the defect has the localised hole. 35% of its orbital is on one N, with 13% on one Er, 8% on one In and 15% in all on two more N nearby. The first N's 2 bonds to Al, of 1.85 Å, lengthen by 0.03 Å, its bond to In, of 2.11 Å, lengthens by 0.04 Å, and its bond to Er, of 2.14 Å, lengthens by 0.07 Å.", "The following capture's numbers are only for information, and aren't settled, since the carrier is loosely trapped, and in an earlier test in GaN such a one's emission came out 0.8 eV too low, or 23% of its gap. At a charge of +1 the defect can capture an electron from the conduction-band bottom, which frees 4.29 eV. The atoms then move, by 1.6 amu^½ Å in mass-weighted distance, and give 0.43 eV to phonons, so the emission peaks at 3.86 eV. Of that relaxation, 0.19 eV is the correction for the cell's size, mostly for the ions' polarisation beyond it. The motion and its forces are only those within the cell. By the forces that set off that motion, the phonons' mean energy is 67 meV, and so the Huang–Rhys factor is 6.4. That makes the band 0.40 eV wide at half its height in the cold, and 0.43 eV at 300 K. The two states' parabolas cross 8.6 eV up, which is the classical barrier to capture without light. Any error in HSE06's gap passes into these energies.", "The 4f electrons of Er are held in the core, so any band edge, level or trapping that they would bring is left out. The search stops at a charge of +1, though the defect may have more electrons to lose. So a level may be missing, and the formation energy too high where the Fermi level is low. Runs beyond it were made, but some didn't settle or moved atoms too far out for this cell.", "These numbers aren't settled, and are only for information. In mid-gap the formation energy came out at 0.75 eV.", "With the Fermi level at the valence-band top, the formation energy is 11.58 eV at a charge of −2. By these runs that charge is never stable, and in a larger cell the defect may not keep it.", "The supercell's shape and volume were held, and the strain around this Er reaches its images, so the formation energies may be too high or too low.", "At a charge of +1 the hole is no deeper than so loose a carrier can come out too deep, so it may not be localised at all. In GaN, two holes that spread as far over their neighbours as this one still came out about 0.2 eV too deep, or 6% of its gap, in the larger supercell. HSE06 often makes so wide a gap too narrow, by a few tenths of an eV or, in the widest, by over 2 eV, so levels may lie further from one edge or both than is given, and one just inside the true gap may be missed. The edges' error also passes into the formation energies of charged states, and of those with a shallow or localised carrier.", "The formation energies count from the elements at 0 K, and not from a real growth, since a compound that limits that is held out so that predictions can be checked on it. So they don't tell how readily the defect forms, and may be below zero."], "on HSE06": ["Our DFT code then relaxed the perfect cell and four of the defect's structures in HSE06, on the same lattice. The perfect cell's atoms moved by up to 0.01 Å, which gained 0.01 eV, and the defect's structures were given the same moves beforehand. The valence-band top and the gap of 4.54 eV are HSE06's by our DFT code for the crystal's own cell, whose atoms were relaxed likewise, but on a k-mesh and with its symmetry kept. That widened the gap by 0.01 eV.", "At each structure's end our DFT code searched for a lower electronic state, with the net spin free. The atoms were held in that search, so it can miss a state that is lower only once they have moved. For the states that count it found none more than 0.03 eV lower.", "With r²SCAN, VASP also relaxed the states that are stable or nearly so in a larger supercell, of 128 atoms whose images lie 12.0 Å apart, and corrected them likewise. That changed their energies by +0.03 eV at +1 and +0.05 eV at 0. HSE06 wasn't run in that cell, and its energies at those charges are given the same changes. Any other charge takes the change of the nearest one that was repeated without a trapped carrier. Where its own hole is spread and not trapped, that state takes the change of the one without it.", "The defect is neutral at every Fermi level, with no level found in the gap. No positive state was found to be stable in the gap (though the crossing (+1/0) lies only 0.04 eV inside the valence band). No negative state was found to be stable in the gap.", "Counting from the valence-band top, the study from r²SCAN's energies, in HSE06's gap of 4.53 eV on r²SCAN's structure, has (+1/0) at 0.24 eV. That study's energy at a charge of +1 isn't plain r²SCAN's, whose self-interaction tends to spread a carrier. The trapped hole's energy is taken from its orbital, as calculated in the same structure without that carrier.", "At a charge of 0, it has 4 N at 2.16 to 2.21 Å, where Al had 4 N at 1.89 to 1.92 Å.", "The defect's own relaxation in HSE06 gained 0.01 eV at +1, 0.01 eV at 0, 0.01 eV at −1 and 0.01 eV at −2.", "The 4f electrons of Er are held in the core, so any band edge, level or trapping that they would bring is left out. The search stops at a charge of +1, though the defect may have more electrons to lose. So a level may be missing where the Fermi level is low. Runs beyond it were made, but some didn't settle or moved atoms too far out for this cell.", "HSE06 often makes so wide a gap too narrow, by a few tenths of an eV or, in the widest, by over 2 eV, so levels may lie further from one edge or both than is given, and one just inside the true gap may be missed."], "on DD-RSH-CAM": ["Our DFT code then relaxed the perfect cell and four of the defect's structures in DD-RSH-CAM, on the same lattice. The perfect cell's atoms moved by up to 0.01 Å, which gained 0.01 eV, and the defect's structures were given the same moves beforehand. The valence-band top and the gap of 5.22 eV are DD-RSH-CAM's by our DFT code for the crystal's own cell, whose atoms were relaxed likewise, but on a k-mesh and with its symmetry kept. That widened the gap by 0.01 eV. DD-RSH-CAM's share of exact exchange falls from 100% at short range to 22% at long range, which is the inverse of the crystal's electronic permittivity, and is half way between at 0.3 Å.", "At each structure's end our DFT code searched for a lower electronic state, with the net spin free. The atoms were held in that search, so it can miss a state that is lower only once they have moved. For the states that count it found none more than 0.03 eV lower.", "With r²SCAN, VASP also relaxed the states that are stable or nearly so in a larger supercell, of 128 atoms whose images lie 12.0 Å apart, and corrected them likewise. That changed their energies by +0.03 eV at +1 and +0.05 eV at 0. DD-RSH-CAM wasn't run in that cell, and its energies at those charges are given the same changes. Any other charge takes the change of the nearest one that was repeated without a trapped carrier. Where its own hole is spread and not trapped, that state takes the change of the one without it.", "As the Fermi level rises through the gap, the defect's charge goes from +1 to 0. (+1/0) lies 0.49 eV above the valence-band top and 4.72 eV below the conduction-band bottom. No negative state was found to be stable in the gap.", "Counting from the valence-band top, the study from r²SCAN's energies, in HSE06's gap of 4.5 eV, has (+1/0) at 0.24 eV. That puts (+1/0) 4.29 eV below HSE06's conduction-band bottom. That study's energy at a charge of +1 isn't plain r²SCAN's, whose self-interaction tends to spread a carrier. The trapped hole's energy is taken from its orbital, as calculated in the same structure without that carrier.", "At a charge of 0, it has 4 N at 2.16 to 2.22 Å, where Al had 4 N at 1.89 to 1.92 Å. At a charge of +1, with one unpaired electron and 59% of the atoms' spin on one N, it has 4 N at 2.16 to 2.25 Å, where Al had 4 N at 1.89 to 1.92 Å.", "The defect's own relaxation in DD-RSH-CAM gained 0.05 eV at +1, 0.02 eV at 0, 0.02 eV at −1 and 0.03 eV at −2.", "At a charge of +1 the defect can capture an electron from the conduction-band bottom, which frees 4.72 eV. The atoms then move, by 1.9 amu^½ Å in mass-weighted distance, and give 0.66 eV to phonons, so the emission peaks at 4.06 eV. Of that relaxation, 0.20 eV is the correction for the cell's size, mostly for the ions' polarisation beyond it. The motion and its forces are only those within the cell. By the forces that set off that motion, the phonons' mean energy is 66 meV, and so the Huang–Rhys factor is 10. That makes the band 0.49 eV wide at half its height in the cold, and 0.53 eV at 300 K. The two states' parabolas cross 6.2 eV up, which is the classical barrier to capture without light. Any error in DD-RSH-CAM's gap passes into these energies. Stiff modes rule the phonons' mean energy, so the Huang–Rhys factor is a lower bound. This isn't the light of a transition within Er's own d or f shells, which wasn't calculated. This hybrid's light, as it's calculated here, wasn't checked against measurement.", "The 4f electrons of Er are held in the core, so any band edge, level or trapping that they would bring is left out. The search stops at a charge of +1, though the defect may have more electrons to lose. So a level may be missing where the Fermi level is low. Runs beyond it were made, but some didn't settle or moved atoms too far out for this cell.", "The search can miss holes that are trapped on separate anions, and the hybrid was given a further start for them only where its notes say so, on one choice of atoms. So a state with several holes may lie lower than any here, by some tenths of an eV or more, which would move or add levels on the valence band's side."]}, "run_times": ["HSE06 single point, with a search for lower states, in our DFT code (64 atoms): 89 s on 8 vCPUs (AMD EPYC).", "HSE06 relaxation, with a search for lower states, in our DFT code, 5 runs (64 atoms): 68 to 818 s each on 8 vCPUs (AMD EPYC, Intel Xeon).", "HSE06 band edges of the host in our DFT code (16 atoms): 20 s on 16 vCPUs (AMD EPYC).", "HSE06 relaxation of the host's own cell in our DFT code (16 atoms): 82 s on 8 vCPUs (Intel Xeon).", "HSE06 band edges of the host in our DFT code (16 atoms): 69 s on 8 vCPUs (Intel Xeon).", "DD-RSH-CAM single point, with a search for lower states, in our DFT code, 2 runs (64 atoms): 102 to 201 s each on 8 vCPUs (AMD EPYC).", "DD-RSH-CAM relaxation, with a search for lower states, in our DFT code, 5 runs (64 atoms): 85 to 769 s each on 8 vCPUs (AMD EPYC, Intel Xeon).", "DD-RSH-CAM band edges of the host in our DFT code (16 atoms): 29 s on 16 vCPUs (AMD EPYC).", "DD-RSH-CAM relaxation of the host's own cell in our DFT code (16 atoms): 123 s on 8 vCPUs (Intel Xeon).", "DD-RSH-CAM band edges of the host in our DFT code (16 atoms): 55 s on 8 vCPUs (Intel Xeon).", "HSE06 single point of a reference in our DFT code, 2 runs (1 to 2 atoms): 12 to 49 s each on 8 vCPUs (AMD EPYC).", "r²SCAN single point, with a search for lower states, in our DFT code, 3 runs (64 atoms): 17 to 44 s each on 8 vCPUs (AMD EPYC, Intel Xeon).", "r²SCAN single point of a reference in our DFT code, 2 runs (1 to 2 atoms): 3 to 5 s each on 8 vCPUs (AMD EPYC)."]}